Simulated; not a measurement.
{"formula": "SrCa3S4", "space_group": "P4/mmm", "property": "orbital make-up of the electronic states", "method": {"name": "r²SCAN, with Löwdin's projections of the states", "program": "our DFT code", "known_error": "In our tests on 61 crystals, our DFT code and VASP agreed within 0.05 eV on a centre and 1 point on a share nine times in ten, but another choice of orbitals often changes a share by 10 to 60% of itself, and typically moves a centre by 0.1 eV, or by 0.3 for an early metal's d and 0.7 for a metal's p."}, "notes": ["Our DFT code projects the states on free atoms' orbitals, made orthogonal by Löwdin's method, and our own script averages over energy, so counts and shares are approximate.", "A shell's centre is the mean energy of the middle 80% of its filled states, over all its element's atoms, and its marks are the means around their 10% and 90% points. Its count includes its share of the bonds, so a formally empty shell has one too.", "Energies are from the valence-band top, and states are counted down to −17 eV. A shell may have gaps between its marks, so its centre is a mean and needn't be a level. Weight in a distant band can pull a mark far out, and the centre too.", "The shares of the highest filled and the lowest empty state are means over any states that are degenerate with them. Those within 0.3 eV can differ, since a flatter band nearby can outweigh that state.", "The rest of the states lies in shells that aren't named, such as most elements' outer s, or in no orbital, as between the atoms. Most metals' empty p shells aren't projected on, so their neighbours' counts and shares take in part of that weight.", "The empty d shells of Sr and Ca are projected on for the shares, and not for the counts.", "The d shells of Sr and Ca are wide enough to take in part of the neighbours' states, so their weight in the filled states can be too high.", "The remaining notes are on the crystal's structure and ground state.", "The gap in r²SCAN is typically 20 to 30% too narrow, by our tests."], "caution": "The crystal's structure or ground state is in some doubt; see the notes after the results.", "values": {"filled_shells": {"S 3p": {"electrons_per_atom": 5.5, "centre_eV": -1.32, "lower_mark_eV": -2.3, "upper_mark_eV": -0.6}}, "shares_within_0.3_eV_of_the_valence_band_top_percent": {"S 3p": 94, "Ca 3d": 3, "Sr 4d": 1, "the rest": 1}, "shares_within_0.3_eV_of_the_conduction_band_bottom_percent": {"Ca 3d": 66, "Sr 4d": 27, "S 3p": 2, "the rest": 5}, "shares_of_the_highest_filled_state_percent": {"S 3p": 99, "the rest": 1}, "shares_of_the_lowest_empty_state_percent": {"Ca 3d": 65, "Sr 4d": 30, "the rest": 5}}, "structure": {"cell": {"a": 4.1, "c": 11.565}, "sites": [["Sr", "1a", 0, 0, 0], ["Ca", "1b", 0, 0, 0.5], ["Ca", "2h", 0.5, 0.5, 0.2545], ["S", "1c", 0.5, 0.5, 0], ["S", "1d", 0.5, 0.5, 0.5], ["S", "2g", 0, 0, 0.2566]], "relaxed_in": "r²SCAN", "starting_structure": "a calculated one from the Open Quantum Materials Database"}, "ground_state": {"method": "r²SCAN", "program": "our DFT code", "energy_above_hull_meV_per_atom": 21, "magnetic_order": "none"}, "notes_on_the_results": {"notes": ["The remaining notes are on the crystal's structure and ground state.", "Another structure of this formula, one from Alexandria in space group Cmmm, lies 6 meV per atom below the crystal."]}, "run_times": {"this_property": ["Our DFT code, r²SCAN single point with density of states, 2 runs (8 atoms, 108 k-points, 980-point k-mesh for the density of states): 6 to 8 s each on 16 vCPUs (AMD EPYC).", "Of these, the runs added for the analysis of the shells (methods run: r²SCAN) used 96 vCPU-seconds.", "Of these, the runs added for the analysis of the band edges (methods run: r²SCAN) used 2.1 vCPU-minutes.", "A calculation may also rest on runs that weren't added for it."]}}